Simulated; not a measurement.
{"formula": "C14H20O6", "space_group": "P-1", "property": "effective masses", "method": {"name": "r²SCAN+rVV10 without spin–orbit coupling or phonons, as the bare bands' conductivity masses, averaged over each edge's carriers at 300 K", "program": "The DFT code and BoltzTraP2 26.3.1"}, "notes": ["A carrier's mass is the harmonic mean over directions.", "The distance to the next band is the least at one k-point, among the states within 0.1 eV of the edge.", "A density-of-states mass gives the effective density of states at 300 K, and can lie under the conductivity mass where a band isn't parabolic.", "Values are capped at 50 mₑ. A heavier mass is only rough, and the interpolation's noise can make it far too light.", "Coordinates of k are in the reciprocal axes of the conventional cell.", "The remaining notes are on the crystal's structure and ground state.", "In a crystal of molecules, the gap in r²SCAN+rVV10 was typically 35 to 45% narrower than by G₀W₀ in our tests."], "structure": {"cell": {"a": 6.396, "b": 8.243, "c": 7.877, "alpha": 103.27, "beta": 107.91, "gamma": 107.79}, "sites": [["C", "2i", 0.0077, 0.2084, 0.3699], ["C", "2i", 0.1111, 0.4048, 0.8942], ["C", "2i", 0.1025, 0.6956, 0.0728], ["C", "2i", 0.2028, 0.6064, 0.9764], ["C", "2i", 0.2115, 0.8924, 0.1503], ["C", "2i", 0.2071, 0.1646, 0.3356], ["C", "2i", 0.4295, 0.2287, 0.5176], ["H", "2i", 0.0348, 0.8468, 0.5255], ["H", "2i", 0.0695, 0.3673, 0.741], ["H", "2i", 0.0645, 0.3562, 0.4252], ["H", "2i", 0.1549, 0.8499, 0.761], ["H", "2i", 0.2607, 0.3663, 0.9511], ["H", "2i", 0.2533, 0.2183, 0.2312], ["H", "2i", 0.3838, 0.1671, 0.6174], ["H", "2i", 0.4403, 0.8236, 1.0001], ["H", "2i", 0.4305, 0.806, 0.5116], ["H", "2i", 0.5006, 0.3768, 0.5863], ["O", "2i", 0.1058, 0.9654, 0.2498], ["O", "2i", 0.3864, 0.9872, 0.1292], ["O", "2i", 0.393, 0.6899, 0.9451]], "relaxed_in": "r²SCAN+rVV10", "starting_structure": "a measured one from the Crystallography Open Database"}, "values": {"electron_mass_mₑ": 16, "electron_masses_by_direction_mₑ": {"along a": 6.5, "at 15° from [111]": 47, "at 8° from [01−1]": "over 50"}, "electron_density_of_states_mass_mₑ": 13, "effective_density_of_conduction_states_at_300_K_per_cm3": 1.2e+21, "conduction_bottom_at": "near k = (−0.47, 0.29, 0.5)", "distance_to_the_next_conduction_band_eV": 0.35, "hole_mass_mₑ": 4.2, "hole_masses_by_direction_mₑ": {"at 7° from a": 1.7, "at 9° from [111]": 11, "at 12° from [01−1]": 25}, "hole_density_of_states_mass_mₑ": 5.2, "effective_density_of_valence_states_at_300_K_per_cm3": 3e+20, "valence_top_at": "zone-boundary point k = (0, 0, 0.5)", "distance_to_the_next_valence_band_eV": 0.22}, "ground_state": {"method": "r²SCAN+rVV10", "program": "dft", "energy_above_hull_meV_per_atom": 150, "magnetic_order": "none"}, "notes_on_the_results": {"notes": ["Electrons, whose edge lies at a point near k = (−0.47, 0.29, 0.5): 6.54 mₑ along a, 47.0 at 15° from [111] and 120 at 8° from [01−1], with a harmonic mean of 16.4. Their density-of-states mass, with all bands and valleys, is 13.4 mₑ. At the edge's own wavevector, the next band lies 0.64 eV higher. Among the states within 0.1 eV of the edge, that vertical distance falls to about 0.35 eV.", "The remaining notes are on the crystal's structure and ground state.", "Its volume ends 7% smaller and its cell's c ends 6% shorter than in the measured structure from which it began. The calculation leaves out thermal and zero-point expansion."], "on_the_method": {"known_error": "We have no test on crystals of molecules or on bands as narrow as its electrons' and holes', whose masses depend strongly on the functional, and whose real carriers often hop as small polarons."}}, "run_times": {"this_property": ["r²SCAN+rVV10 single point with band energies, 5 runs (40 atoms, 36 k-points): from 6 s (bands at 1 k-point) to 41 s (bands at 320 k-points) on 16 vCPUs (Intel Xeon), summing to 1.9 min.", "BoltzTraP2, band interpolation and Boltzmann transport (40 atoms, 4 bands, 345 irreducible k-points): 3 s on 4 vCPUs (AMD EPYC).", "Together these used 31 vCPU-minutes."]}}